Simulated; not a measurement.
{"formula": "Na6ZnSi2", "space_group": "C2/m", "property": "effective masses", "method": {"name": "r²SCAN without spin–orbit coupling or phonons, as the bare bands' conductivity masses, averaged over each edge's carriers at 300 K", "program": "The DFT code and BoltzTraP2 26.3.1", "known_error": "In our tests against HSE06 with spin–orbit coupling, r²SCAN's mean masses were 8% off for the electrons of 12 semiconductors and 13% off for the holes of nine, which were mostly too light."}, "notes": ["A carrier's mass is the harmonic mean over directions.", "The distance to the next band is the least at one k-point, among the states within 0.1 eV of the edge.", "Coordinates of k are in the reciprocal axes of the conventional cell."], "caution": "The crystal's structure or ground state is in some doubt; see the notes after the results.", "values": {"electron_mass_mₑ": 0.3, "electron_masses_by_direction_mₑ": {"at 2° from c": 0.16, "along b": 0.41, "at 2° from the normal to the bc plane": 0.76}, "electron_density_of_states_mass_mₑ": 0.61, "effective_density_of_conduction_states_at_300_K_per_cm3": 1.2e+19, "conduction_bottom_at": "zone-boundary point k = (1, 0, −0.5)", "distance_to_the_next_conduction_band_eV": 0.77, "hole_mass_mₑ": 0.58, "hole_masses_by_direction_mₑ": {"along b": 0.25, "at 3° from [101]": 0.91, "at 2° from [10−1]": 7.4}, "hole_density_of_states_mass_mₑ": 1.3, "effective_density_of_valence_states_at_300_K_per_cm3": 3.7e+19, "valence_top_at": "zone-boundary point k = (0, 0, 0.5)", "distance_to_the_next_valence_band_eV": 0.29}, "structure": {"cell": {"a": 9.617, "b": 5.186, "c": 8.901, "beta": 99.91}, "sites": [["Na", "4i", 0.1775, 0, 0.5823], ["Na", "4i", 0.2917, 0, 0.9234], ["Na", "4i", 0.4659, 0, 0.2701], ["Zn", "2a", 0, 0, 0], ["Si", "4i", 0.14, 0, 0.2422]], "relaxed_in": "r²SCAN", "starting_structure": "a calculated one from the Alexandria database"}, "ground_state": {"method": "r²SCAN", "program": "dft", "energy_above_hull_meV_per_atom": 15, "magnetic_order": "none"}, "notes_on_the_results": {"notes": ["The remaining notes are on the crystal's structure and ground state.", "In r²SCAN, a gap as narrow as this crystal's is often half the real one, or less."]}, "run_times": {"this_property": ["r²SCAN single point with band energies (9 atoms, 108 k-points, bands at 78 k-points): 27 s on 4 vCPUs (Intel Xeon).", "r²SCAN single point with band energies, 4 runs (9 atoms, 108 k-points): from 8 s (bands at 293 k-points) to 12 s (bands at 320 k-points) on 16 vCPUs (Intel Xeon), summing to 38 s.", "BoltzTraP2, band interpolation and Boltzmann transport (9 atoms, 3 bands, 588 irreducible k-points): 5 s on 4 vCPUs (Intel Xeon).", "Together these used 12 vCPU-minutes."]}}